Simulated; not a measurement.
{"defect": "a vacancy of O", "passivant": "F", "place": "6.4 Å into the amorphous In₃GaZn₂O₈ from interface 1, amorphous In₃GaZn₂O₈ under amorphous HfO₂", "stack": "amorphous HfO₂ on amorphous In₃GaZn₂O₈", "series": ["the passivants of one O vacancy (at O65, a vacancy of O) in a stack of amorphous HfO₂ on amorphous In₃GaZn₂O₈, by the passivant", "F at the O vacancy of amorphous In₃GaZn₂O₈ in a stack of amorphous HfO₂ on amorphous In₃GaZn₂O₈, by its depth at interface 1, amorphous In₃GaZn₂O₈ under amorphous HfO₂", "F, at the vacancy that O65 leaves in a stack of amorphous HfO₂ on amorphous InGa₃Zn₂O₈, and in stacks made from the same glass, by the channel's share of In among In and Ga"], "model": "The clean cell has 260 atoms and is 11.0 × 11.0 Å in the plane. It repeats 14 Å of amorphous In₃GaZn₂O₈ and 12 Å of amorphous HfO₂, with no vacuum. The periodic stack has 14 Å of amorphous In₃GaZn₂O₈ and 12 Å of amorphous HfO₂, with two abrupt interfaces and no hydrogen. Both glasses were melted and quenched together, with walls to keep their cations from mixing, on the learned potential NEP89, and then annealed on the learned potential PET-MAD, while a restraint kept the layers from polarising along the normal. This one was chosen from 8 that r²SCAN relaxed, by their energies, gaps, built-in fields and odd coordinations. It was quenched as InGaZnO₄, and In then replaced half of the Ga, evenly in depth and on the sites with more neighbours. r²SCAN aged it by keeping whichever of 812 local disturbances lowered it, and relaxed its atoms and its period at a fixed area. The glass rearranged on that replacement, with atoms moving by up to 2.3 Å, so a site may have other neighbours than in the InGaZnO₄ stack. The disorder of so small a cell leaves a built-in field of about 0.4 V/nm in the amorphous In₃GaZn₂O₈, in r²SCAN. It is one model of many possible local structures.", "method": "Plane-wave PAW DFT in our DFT code, with waves that fade out about a cutoff of 510 eV and end at 561, the one k-point (¼, ¼, ¼) and 0.01 eV of Gaussian smearing. The meta-GGA r²SCAN and the screened hybrid HSE06 each relaxed all the atoms, at a fixed lattice. The learned potential PET-MAD, which knows no charge, relaxed 54 starts of the bare defect and 46 with the passivant, and proposed their forms. Rough neutral single points, and then the relaxed states' orbitals, suggested which charges could be stable with the Fermi level between about -0.3 and 2.5 eV on HSE06's scale below. No charge past ±4 was tried, nor past ±2 in a cell that differs from the clean one only by an O atom or an added H. r²SCAN relaxed the likeliest forms, and any that were built by rule, with the charge +2, +1 or 0 when bare and +3, +2, +1 or 0 with the passivant. In each charge that the bare defect or the passivated one held, it also relaxed any new form among the lowest two that another learned potential found from those forms and 32 or more distortions. For the bare and the passivated defect that search had two rounds, whose starts and forms are counted together, repeats included. The second had more and other distortions, and handed up to twice as many forms to r²SCAN. HSE06 relaxed the lowest of them, and further starts. Each charge's lowest state was then solved again with a free spin and a search for lower electronic states. A charge counts only if it stays at the defect, and its periodic images are removed by this study's own solution of Komsa and Pasquarello's model for layered dielectrics. The single points are only of the charges that HSE06 holds. So small a cell can't show a shallow level. A layer's band edges are calculated apart, in the same functional on a k-mesh, and lined up by the potential at its inner atoms. They are the bulk material's, and lack a thin layer's confinement, though a monolayer's are those of the lone sheet. A crystal's have r²SCAN's shift from spin–orbit coupling, which nothing else has, and a glass's lie in the tails of its bands. No energy has vibrations or temperature.", "known_errors": "Against 10 measured activation energies of H₂'s reaction with dangling bonds and of the H's loss, with zero-point terms, HSE06 was 0.35 eV off on average (16% of their size). That missed our marks, but beat predicting no change between like cases. The others' mean misses were: HISS 0.36 eV (17%), r²SCAN 0.39 eV (18%). At the Si and Ge of a channel, its barriers counted from H₂ in the gas were on average 0.33 eV too low (21%), and its energies to free an H atom 0.48 eV too high (18%). Some of the measured barriers count from H₂ dissolved in the oxide, which could move that first error by 0.1 eV (6%) either way. Those are all in Si, SiGe, SiC or SiO₂, and no other material's, passivant's or step's energy was checked. r²SCAN's anharmonic X–H stretches were on average 2.6% from 12 measured ones, some of them on free surfaces. That failed our check, as it did no better between like cases than predicting no change. Against 10 measured levels of dangling bonds at Si and SiC under SiO₂, HSE06 was 0.58 eV off on average (28% of the gap). That failed our check, as it did no better between like cases than predicting no change. On Si its +1/0 levels were on average 0.31 eV too low (28%), and its 0/−1 levels 0.13 eV too high (12%). On SiC those of a C adatom over a second-layer C, which may not be the measured centre, were 2.01 eV too high (62%). Against 46 measured levels of main-group defects in bulk crystals, placed in the middle of such stacks' channels, HSE06 gave a value for 43, and was 0.13 eV off on average (7% of the gap). That missed our marks, but beat predicting no change between like cases. Against 24 measured levels of transition metals placed likewise, HSE06 was 0.18 eV off on average (13% of the gap). That passed our check. Against 9 measured levels in insulators, which are less surely assigned, HSE06 gave a value for 7, and was 0.54 eV off on average (8% of the insulator's calculated gap), mostly too low. That missed our marks, but beat predicting no change between like cases. Against 36 measured valence offsets at insulators, HSE06 was 0.73 eV off on average (36% of their size), mostly too low. That missed our marks, but beat predicting no change between like cases. HSE06's isotropic hyperfine couplings were a median of 22% from 9 measured ones. That missed our marks, but beat predicting no change between like cases. A 4×4 k-mesh moved r²SCAN's formation energies of seven defects by up to 0.03 eV (about 1%) in a stack on Si that is 12 Å wide, and a Si vacancy's by 0.18 eV (about 5%) in one of 11 Å. The search for forms had one round unless the method says two, and it can miss a lower one, above all in a glass. After one round, a harder search put some charge over 0.1 eV lower in r²SCAN in 18 of 70 random defects, by 0.55 eV on average (19% of those formation energies) and up to 1.3. After two, a third round did so in 8 of 50 others, by 0.47 eV on average (23% of those formation energies) and up to 1.0. A state with fewer than two unpaired electrons had our DFT code's light search for lower electronic states, and its standard one lowered none of 180 such states. In 139 defects, VASP's r²SCAN levels on the same structures differed by 0.02 eV on average (0.8% of the first layer's HSE06 gap). In 73 cases drawn at random, a wider search from another seed found a passivated form over 0.1 eV lower in r²SCAN for 21, by up to 3.44 eV (74% of its binding energy). In 69 cases, VASP's r²SCAN binding energy on the same structures differed by 0.03 eV on average (0.5%).", "notes": ["The lone interstitial: In HSE06's charge −1 it brings the new bonds In5–O260, In6–F261, In25–F261, In27–O240, In36–O222, Zn49–O99 and Hf144–O195. Charge +1 is lower in part of the gap, with holes in a new bond between two of the stack's anions beside the F. At the valence edge only the ion is used, since such a glass can trap holes in that way by itself.", "Bare: No vacancy was annealed. An ionic glass can close up around an ionised one, so charge +2 may reach lower forms, which would raise its levels. In two bulk cells of amorphous IGZO, anneals gained 0.5 to 0.9 eV, though much of that may have been the glass's own ageing.", "Bare: A level within about 1 eV of an edge of amorphous In₃GaZn₂O₈ may be that of a carrier which the glass traps by itself, beside the defect.", "Bare: At a level outside the gap of amorphous In₃GaZn₂O₈, one of the two charges would in time give its carrier to those bands. It stays at the defect here, since this thin cell's gap is wider or its own atoms hold it.", "With the passivant: Other charges were tried only in r²SCAN, which gave none that HSE06 took up. This cell can't show a shallow level."], "conventions": "Edges, levels and orbitals count from each functional's own valence edge of amorphous In₃GaZn₂O₈, where that layer comes nearest to the bare defect, though a lone interstitial inside that layer counts from the edge at its own place. A built-in field makes that edge vary with depth, which moves any energy that changes the charge. A binding energy is what it takes to remove the passivant, and a reaction energy is negative where passivation gives energy off. An energy at an edge or at mid-gap has the Fermi level there in amorphous In₃GaZn₂O₈, and each defect in its lowest held charge. Atoms keep their numbers in the clean stack, added ones follow those, and z runs across the layers. Each near atom is at its periodic image nearest the defect, so a bond may cross the cell's edge. An IAO charge is an atom's charge in our DFT code's intrinsic atomic orbitals.", "band_edges_eV": {"HSE06": {"amorphous In₃GaZn₂O₈": {"valence": 0.0, "conduction": 2.26}, "amorphous HfO₂": {"valence": -0.16, "conduction": 5.4}}, "HISS": {"amorphous In₃GaZn₂O₈": {"valence": 0.0, "conduction": 3.19}, "amorphous HfO₂": {"valence": -0.2, "conduction": 6.16}}, "TASK": {"amorphous In₃GaZn₂O₈": {"valence": 0.0, "conduction": 2.07}, "amorphous HfO₂": {"valence": -0.33, "conduction": 4.99}}, "r²SCAN": {"amorphous In₃GaZn₂O₈": {"valence": 0.0, "conduction": 1.18}, "amorphous HfO₂": {"valence": -0.26, "conduction": 4.19}}}, "binding_energy_eV": {"against a free F atom": {"with both in charge +1": {"HSE06": 5.78, "HISS": 6.12, "r²SCAN": 6.05}, "at the valence edge": {"HSE06": 2.04, "HISS": 1.51, "r²SCAN": 3.42}, "at mid-gap": {"HSE06": 3.17, "HISS": 3.11, "r²SCAN": 4.01}, "at the conduction edge": {"HSE06": 4.31, "HISS": 4.7, "r²SCAN": 4.6}}, "against interstitial F, as found at one place 5.4 Å into the amorphous In₃GaZn₂O₈": {"at the valence edge, with that as the fluoride ion": {"HSE06": 1.52, "r²SCAN": 1.59}, "at mid-gap, with that as the fluoride ion": {"HSE06": 1.52, "r²SCAN": 1.59}, "at the conduction edge, with that as the fluoride ion": {"HSE06": 1.52, "r²SCAN": 1.59}, "at mid-gap, with that in its lowest charge, which in HSE06 is +1": {"HSE06": 0.99, "r²SCAN": 1.59}}}, "reaction_energy_at_mid-gap_eV": {"exchanging atoms with F₂ molecules": {"HSE06": -2.4, "HISS": -2.46, "r²SCAN": -3.15}, "from HF, giving off 1/2 H₂": {"HSE06": 0.51, "HISS": 0.58, "r²SCAN": -0.34}}, "effect on the gap of amorphous In₃GaZn₂O₈": {"bare, it has the charge +2 across the gap, as a fixed charge or an ionised donor; with the passivant, it has the charge +1 across the gap, as a fixed charge or an ionised donor": ["HSE06", "HISS", "r²SCAN"]}, "lowest_held_charges_as_the_Fermi_level_rises_through_that_gap": {"bare": {"HSE06": ["+2"], "HISS": ["+2"], "TASK": ["+2", "0"], "r²SCAN": ["+2"]}, "passivated": {"HSE06": ["+1"], "HISS": ["+1"], "r²SCAN": ["+1"]}}, "charge_transition_levels_eV": {"bare": {"+2/+1, which are never the lowest together in HSE06": {"HSE06": 3.74, "HISS": 4.61, "TASK": 2.71, "r²SCAN": 2.63}, "+2/0": {"HSE06": 2.84, "HISS": 3.53, "TASK": 1.86, "r²SCAN": 1.85}, "+1/0, which are never the lowest together in HSE06": {"HSE06": 1.93, "HISS": 2.44, "TASK": 1.0, "r²SCAN": 1.08}}, "passivated": "No deep level was found."}, "agreement_of_the_functionals": {"spread_of_the_binding_energy_at_mid-gap": "0.90 eV, or 28% of HSE06's binding energy", "all_give_the_reaction_with_the_elements_one_sign": true, "all_give_one_effect_on_the_gap": true}, "bare_at_mid-gap_in_HSE06": [{"charge": "+2", "net_spin_moment_mu_B": 0, "atoms": [{"atom": "Ga17", "bonds_angstrom": {"O121": 1.803, "O245": 1.824, "O122": 1.853, "O236": 1.86}, "bond_angles_degrees": [96.3, 98.6, 104.1, 104.7, 125.3, 130.7], "iao_charge": 1.02, "iao_charge_in_the_clean_stack": 1.02}, {"atom": "In9", "bonds_angstrom": {"O121": 2.086, "O132": 2.113, "O83": 2.15, "O260": 2.17, "O250": 2.194, "O218": 2.291}, "iao_charge": 1.18, "iao_charge_in_the_clean_stack": 1.18}, {"atom": "In25", "bonds_angstrom": {"O245": 2.019, "O240": 2.067, "O66": 2.093, "O116": 2.276, "O69": 2.386}, "iao_charge": 1.24, "iao_charge_in_the_clean_stack": 1.22}, {"atom": "Zn48", "bonds_angstrom": {"O66": 1.93, "O80": 1.991, "O132": 1.998, "O90": 1.999}, "bond_angles_degrees": [82.8, 87.1, 87.7, 121.9, 127.0, 134.3], "iao_charge": 1.53, "iao_charge_in_the_clean_stack": 1.53}, {"atom": "Ga19", "bonds_angstrom": {"O251": 1.827, "O250": 1.84, "O104": 1.85, "O76": 1.915}, "bond_angles_degrees": [84.8, 98.3, 99.1, 118.4, 125.8, 126.9], "iao_charge": 1.04, "iao_charge_in_the_clean_stack": 1.0}, {"atom": "O121", "bonds_angstrom": {"Ga17": 1.803, "Zn59": 2.044, "In9": 2.086}, "bond_angles_degrees": [90.9, 131.3, 135.1], "iao_charge": -0.95, "iao_charge_in_the_clean_stack": -0.94}, {"atom": "In29", "bonds_angstrom": {"O185": 2.013, "O197": 2.092, "O251": 2.104, "O209": 2.179, "O211": 2.18}, "iao_charge": 1.25, "iao_charge_in_the_clean_stack": 1.22}, {"atom": "In34", "bonds_angstrom": {"O188": 2.019, "O114": 2.134, "O196": 2.153, "O115": 2.205, "O95": 2.277}, "iao_charge": 1.2, "iao_charge_in_the_clean_stack": 1.19}], "distances_across_the_defect_angstrom": {"In9–Zn48": 3.38, "Ga17–In25": 3.41, "Ga17–In9": 3.54, "In25–Zn48": 3.61, "Ga17–Zn48": 3.93, "In9–In25": 4.76}, "new_bonds_angstrom": {"Ga17–O121": 1.8, "In25–O69": 2.39, "In29–O209": 2.18, "Zn49–O99": 2.18}, "broken_bonds_angstrom": {"Ga19–O121": 3.44, "In29–O121": 3.4, "In34–O209": 3.01}, "largest_move_of_a_host_atom_angstrom": {"within 5 Å": 1.37, "beyond": 0.47}, "included_correction_for_periodic_images_eV": 0.09}], "passivated_in_HSE06": [{"charge": "+1", "net_spin_moment_mu_B": 0, "atoms": [{"atom": "F261", "bonds_angstrom": {"Ga17": 1.959, "In9": 2.27, "In25": 2.343}, "bond_angles_degrees": [97.8, 106.8, 153.5], "iao_charge": -0.51}, {"atom": "Ga19", "bonds_angstrom": {"O251": 1.818, "O250": 1.828, "O104": 1.852, "O76": 1.924}, "bond_angles_degrees": [84.6, 98.5, 105.0, 113.5, 121.7, 127.6], "iao_charge": 1.02, "iao_charge_in_the_clean_stack": 1.0}, {"atom": "O121", "bonds_angstrom": {"Ga17": 1.987, "Zn59": 2.027, "In29": 2.251, "In9": 2.468}, "bond_angles_degrees": [86.0, 92.7, 98.9, 110.8, 118.3, 138.6], "iao_charge": -0.93, "iao_charge_in_the_clean_stack": -0.94}], "new_bonds_angstrom": {"In9–F261": 2.27, "Ga17–O121": 1.99, "Ga17–F261": 1.96, "In25–F261": 2.34}, "broken_bonds_angstrom": {"Ga19–O121": 2.96}, "largest_move_of_a_host_atom_angstrom": {"within 5 Å": 0.7, "beyond": 0.25}, "included_correction_for_periodic_images_eV": 0.0, "near_atoms_angstrom": {"F261": [0.0, 0.0, 0.0], "Ga17": [1.82, 0.03, -0.73], "In9": [0.01, -1.46, 1.74], "In25": [-1.04, 1.22, -1.71], "O245": [0.93, 0.97, -2.14], "Zn48": [-0.57, 1.9, 1.64], "O121": [2.26, -0.7, 1.07], "O66": [-1.69, 2.1, 0.09], "O83": [-2.11, -1.41, 1.03], "O132": [-0.3, 0.28, 2.83], "O118": [-0.76, -1.99, -2.11], "O260": [0.22, -3.07, 0.39], "Zn56": [-2.26, -1.97, -0.89], "O122": [2.15, -1.57, -1.64], "O116": [-2.84, -0.06, -1.34], "Ga16": [0.76, -2.78, -1.36], "O80": [1.36, 2.28, 2.05], "Zn59": [2.82, 1.19, 1.54], "O250": [1.08, -1.98, 3.61], "In29": [4.38, -1.45, 1.13], "Ga19": [2.63, -1.09, 3.98], "O104": [2.83, 0.71, 4.39], "O251": [3.93, -2.02, 3.12], "O76": [2.64, -1.34, 5.89]}}], "higher_forms_with_the_passivant": {"charge +1": {"HSE06": [{"eV_higher": 0.07, "net_spin_moment_mu_B": 0, "new_bonds_angstrom": {"In9–F261": 2.34, "Ga17–F261": 1.86, "In25–O69": 2.5}}], "r²SCAN": [{"eV_higher": 0.06, "net_spin_moment_mu_B": 0, "new_bonds_angstrom": {"In9–F261": 2.34, "Ga17–F261": 1.86, "In25–O69": 2.45}}]}}, "charges_tried_and_not_held_with_the_passivant": {"r²SCAN": {"+3": "a hole lay in the stack's own filled states, wholly or in part", "+2": "a hole lay in the stack's own filled states, wholly or in part", "0": "an electron lay in the stack's own empty states, wholly or in part"}}, "run_times": ["r²SCAN relaxation in our DFT code, 51 runs (259 to 261 atoms): 135 to 997 s each on 16 vCPUs (AMD EPYC, Intel Xeon).", "search of the defect's forms with the learned potential PET-MAD, 6 runs (259 to 261 atoms): 200 to 1,194 s each on 16 vCPUs (AMD EPYC, Intel Xeon).", "r²SCAN single point with a search for lower states in our DFT code, 12 runs (259 to 261 atoms): 170 to 293 s each on 32 vCPUs (AMD EPYC, Intel Xeon).", "r²SCAN rough single points on the proposed forms in our DFT code, 11 runs (259 to 261 atoms): 152 to 311 s each on 16 vCPUs (AMD EPYC, Intel Xeon).", "relaxations with a learned potential, and not DFT, 14 runs (259 to 261 atoms): 7 to 18 s each on one shared H100.", "HSE06 relaxation in our DFT code, 7 runs (259 to 261 atoms): 22 to 36 s each on one H200.", "HSE06 single point with a search for lower states in our DFT code (260 atoms): 1,199 s on 32 vCPUs (AMD EPYC).", "HSE06 relaxation in our DFT code, 3 runs (259 to 261 atoms): 315 to 1,049 s each on 32 vCPUs (AMD EPYC).", "HSE06 single point with a search for lower states in our DFT code, 5 runs (259 to 261 atoms): 59 to 111 s each on one H200.", "HISS single point with a search for lower states in our DFT code, 2 runs (259 atoms): 90 to 100 s each on one H100.", "HISS single point with a search for lower states in our DFT code (260 atoms): 1,479 s on 32 vCPUs (AMD EPYC).", "HISS single point with a search for lower states in our DFT code, 2 runs (259 to 260 atoms): 96 to 125 s each on one H200.", "TASK single point with a search for lower states in our DFT code, 4 runs (259 to 260 atoms): 173 to 292 s each on 32 vCPUs (AMD EPYC).", "HSE06 relaxation in our DFT code, 2 runs (261 atoms): 48 to 52 s each on one H100.", "HSE06 single point with a search for lower states in our DFT code, 2 runs (261 atoms): 63 to 66 s each on one H100."]}